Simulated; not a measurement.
{"formula": "Ca3RhAg2", "space_group": "Cmmm", "property": "optical response and colour of a metal", "method": {"name": "r²SCAN", "program": "dft", "known_error": "In our tests on 21 metals, its reflectance near 633 nm missed the measured one by 4 percentage points in the median, but by 19 to 28 in copper, TiN and AuAl₂, and in an earlier test by 38 in VN."}, "notes": ["The spectrum is that of independent particles, without local fields or spin–orbit coupling. The free electrons' damping isn't calculated, but taken as 0.1 eV. The transitions between bands are smeared by 0.1 eV, and their lifetimes, which would smooth peaks and dips, are left out.", "A reflectance is a flat surface's at normal incidence, and the colour is that of its mirror reflection in daylight. They and ε are means over polarisations. The film is free-standing and has that mean ε, and the sunlight is AM1.5G. The sphere is far smaller than the wavelength, and a value for a range is a mean over photon energy.", "r²SCAN puts the filled d bands of Ag too high, so any transitions from them begin too low, in a true metal by some tenths of an eV.", "The lowest plasmon is taken as the first energy at which ε₁ rises through zero with an ε₂ under 2, or under 5 if that zero is sharp. The strongest peak of energy loss can lie far higher. Over 8 eV ε₁ often grazes zero, so the plasmon can be many eV wide, and another zero could have counted. Its energy hasn't been tested against measurement."], "values": {"unscreened_plasma_energy_of_free_electrons_eV": 4.22, "least_unscreened_plasma_energy_over_polarisations_eV": 4.14, "polarisation_of_plasmon_and_onset": "none, as they are those of the mean ε", "lowest_plasmon_eV": 8.14, "interband_onset_eV": null, "reflectance_percent": {"450 nm": 59, "550 nm": 66, "633 nm": 70, "650 nm": 71}, "permittivity_at_633_nm": {"ε1": -11, "ε2": 9.3}, "interband_ε2": {"0.5 eV": 68, "0.75 eV": 61, "1 eV": 39, "1.25 eV": 22, "1.5 eV": 14, "2 eV": 8.7, "3 eV": 4.0, "5 eV": 5.0}, "plasmonic_quality_−ε1/ε2_at_633_nm": 1.1, "colour_CIELAB": {"L*": 85, "a*": 0, "b*": 7, "C*": 7}, "sunlight_absorbed_by_an_opaque_piece_percent": 29, "daylight_through_a_10_nm_film_percent": 43, "width_of_hyperbolic_range_eV": 0.0, "absorption_of_a_small_sphere_in_water_um2_per_um3": {"400 to 700 nm": 40, "700 to 1350 nm": 4.5}, "mean_interband_ε2_from_800_to_2500_nm": 39}, "structure": {"cell": {"a": 5.045, "b": 15.091, "c": 7.287}, "sites": [["Ca", "4k", 0, 0, 0.2349], ["Ca", "8n", 0, 0.327, 0.2284], ["Rh", "4i", 0, 0.1625, 0], ["Ag", "2b", 0.5, 0, 0], ["Ag", "2c", 0.5, 0, 0.5], ["Ag", "4j", 0, 0.1638, 0.5]], "relaxed_in": "r²SCAN", "starting_structure": "a calculated one from the Alexandria database"}, "ground_state": {"method": "r²SCAN", "program": "dft", "energy_above_hull_meV_per_atom": 34, "magnetic_order": "none"}, "notes_on_the_results": {"notes": ["The free electrons' plasma energy is 4.22 eV (4.3 along a, 4.2 along b and 4.1 along c). The mean ε₁ first rises through zero at 4.14 eV, but with an ε₂ of 3.0 that is too damped to count as a plasmon. With such a loss a zero counts only if its width is under a fifth of its energy, and this one's width is 1.84 eV. The lowest zero that is sharp, or has little loss, is the plasmon at 8.14 eV.", "Up to 8 eV, the mean ε₂ of the transitions between bands has a local peak of 5.2 at 5.2 eV. It is already over 1 at 0.3 eV, the lowest energy that is looked at, so no onset is given. A clear window, in which it stays under 1 just above the plasmon, is looked for only where the plasmon lies under 5 eV.", "At 633 nm, depending on the polarisation, it reflects 70% along a, 69% along b and 72% along c, a contrast of 3 points.", "Between 0.5 and 5 eV, a small sphere of it in water absorbs with its most prominent peak at 3.41 eV, where its cross-section for each volume is 87 μm² per μm³ and ε is −2.1 + 3.3i for the polarisation that absorbs most. The sphere's plasmon needs ε₁ near −3.5 and a small ε₂.", "From 4.07 eV to 4.24 eV, ε₁ is negative for one polarisation and positive for another, and that is the widest of several such stretches. But to count as hyperbolic it has to be larger in size than ε₂ in both, and no such range is 0.05 eV wide. Within that stretch it comes nearest at 4.12 eV, where ε is −0.22 + 3.2i along a, −0.22 + 3.0i along b and 0.21 + 2.9i along c."]}, "run_times": {"this_property": ["r²SCAN single point with independent-particle optics (12 atoms, 216 k-points, 108-point k-mesh for the optics, 205 bands, k·p interpolation between the k-points): 2.4 min on 4 vCPUs (AMD EPYC)."]}}